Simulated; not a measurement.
{"subject": "A step of wet etching: the Si–B bond of SiH₂(OH)–BH₃⁻, attacked in water by HF, with 3 further water molecules", "context": "The cluster is a free molecule that stands for one site of boron-doped silicon, with no lattice to hold it. The etchant is met in dilute HF. Clusters and etchants are crossed systematically, so this needn't be a workable etch, and one step's rate isn't a film's etch rate.", "cluster_smiles": "O[SiH2:1][BH3-:2]", "etchant_smiles": "[FH:3]", "numbered_atoms": "1 is the centre, 2 leaves it, and 3 or an atom like it attacks. Protons on N, O, S and halogens are free to move, so the names are of the starting forms.", "total_charge": -1, "method": {"search": "A learned potential (OrbMol-v2), with a correction for the solvent that we fitted to DFT, searched at random for the complexes, intermediates and saddles, with protons passing directly or by way of the other molecules. It kept only paths on which the named etchant breaks the named bond, though a water may bind the centre too, and which leave the cluster's other bonds whole. So an attack by another of the molecules, on another bond or on a capping group may be faster. Most of that search ran on a quicker network that we taught to copy the potential, which then refined the lowest. All structures are closed shells, so no path by way of radicals, or of the solid's own electrons and holes, was searched.", "structures_and_vibrations": "B3LYP-D4 in PySCF, in a C-PCM continuum of water with SMD's radii (but at least 2 Å for metals), then converged the lowest candidates, followed each saddle downhill to both its ends by relaxations in short steps, and gave the vibrations, by differences of its forces. Its basis is def2-SVP on H to F, and def2-TZVP on heavier atoms without the main groups' f functions, with diffuse functions on N, chalcogens and halogens. Every structure, vibration and energy here is from DFT or beyond. ", "energies": "Final energies are single points by PySCF, in the def2-TZVPD basis with density fitting, in SMD's continuum of water at 25 °C, with SMD18's radii for Br and I and at least 2 Å for each metal. Elements past Kr have def2's scalar-relativistic core potentials, and there is no other relativity, no spin–orbit coupling and no counterpoise correction. The second continuum is C-PCM, with 1.2 times the van der Waals radii (1.32 Å for H, and at least 2.4 Å for metals) and no surface tensions. The values in a vacuum are on the same structures. There most ions with two or more negative charges don't bind their last electrons, which only the basis holds in. CCSD(T) is a composite estimate of its basis limit in a vacuum, with ωB97M-V's solvation energy added: Hartree–Fock in quadruple zeta, MP2's correlation extrapolated from triple and quadruple zeta (both by PySCF), and Psi4's DLPNO-CCSD(T) less its local MP2 in triple zeta, with its normal cut-offs, but for a tight one on pairs and looser ones on triples. The bases are jun-cc-pV(n+d)Z for H, B to F and Al to Cl, cc-pwCVnZ for the d block, and aug-cc-pwCVnZ less its highest diffuse shell for the heavier p block, with core potentials from Cu on. The d block's outer cores and the heavier p block's d shells are correlated, and other cores are frozen. On 14 small reactions of ours, the local approximation was 0.014 eV (0.6% of their mean size) from canonical CCSD(T) on average, and at most 0.04 eV (3%), and bound every complex a little too weakly.", "charges_and_bond_orders": "Charges, Wiberg's bond orders (both in intrinsic atomic orbitals) and frontier levels are ωB97M-V's in SMD. Atoms are numbered by their lines in that point's own structure, and angles are in degrees.", "free_energies": "A free energy adds to each method's energy the zero-point and thermal terms of a rigid rotor and harmonic oscillator, with Grimme's free-rotor entropy for soft modes, at 1 mol/L. Each state is the lowest arrangement that was found for it, with no symmetry number or entropy of conformers, so values are for one bond. Changes of conformer and of hydrogen bonds, the moves of protons away from an intermediate's centre or within the reactants' and products' complexes, and a metal's uptake of water are all taken to be fast.", "barriers_and_rates": "The barrier is the largest rise in free energy along the path, from the separate reactants, their complex, or any intermediate that is reached before that rise's top. B3LYP-D4, with estimated thermal terms, judges which minima off the path are so reached. But where such a minimum seemed deep enough to raise the barrier, and its way in lay within about 30 kJ/mol of that top, ωB97M-V at 25 °C settles it for all methods. Every method's barrier is along the path that is lowest by ωB97M-V, which needn't be its own lowest. Rates are Eyring's, with no tunnelling or recrossing. The continuum is that of pure water at 25 °C at every temperature, which is a rough stand-in for a hot or concentrated bath, and its own entropy is counted in the energy. Bringing molecules together costs a gas's entropy here, so a barrier from the separate reactants probably grows too fast with temperature, by roughly 15 kJ/mol in 100 K, and these rates give no reliable activation energy."}, "known_errors": "These calculations missed their check against measurements, in every method. On 31 measured rates of molecules in water, ωB97M-V's barriers are 13 kJ/mol (17%) off on average, which is over a hundredfold in rate. It orders 49 of 53 clearly different pairs of molecules' rates rightly, but its differences are about as far off as the measured ones are large. Against 19 etch rates of Si, Ge and their compounds, each taken as one site's barrier, it's 27 kJ/mol (30%) off, and orders only 16 of 21 clear pairs rightly, so it doesn't predict selectivities. Its 22 activation energies are 30 kJ/mol (51%) too low on average. No molecule tested an oxidation, fluoride's attack on Si, or any bond of Si or Ge but Si–O, and nothing tested HfO₂, ZrO₂, a low-k film or any III–V compound but AlN. In our own tests, three new searches in place of the one, with an earlier and less thorough way of following them up, moved 102 barriers by 4 kJ/mol (6%) on average, 13 of them by over 10, and by at most 26. Converging and vibrating the structures again in a triple-zeta basis on every atom moved 21 smaller cases' barriers by 1.2 kJ/mol (1.4%) on average, and by at most 4. The forces leave out the grid's response. Adding it, on a finer grid, moved 34 structures' free energies by 0.3 kJ/mol on average (0.4% of a typical barrier), and by at most 3.", "separate_reactants": {"about": "The zero of every level is the cluster alone at 1 mol/L, and the etchant together with its waters at 1 mol/L, each in the continuum.", "cluster": {"centre": "Si2", "centre's_charge": 0.96, "centre's_neighbours": [{"atoms": "Si2–B1", "group": "BH₃, which leaves", "length_ang": 1.992, "bond_order": 1.02, "charge": -0.78}, {"atoms": "Si2–O3", "group": "OH", "length_ang": 1.71, "bond_order": 0.7, "charge": -0.94, "hydrogen_bonds_accepted": 0, "angle_from_the_leaving_atom": 115}, {"atoms": "Si2–H7", "group": "H", "length_ang": 1.504, "bond_order": 0.9, "charge": -0.21, "angle_from_the_leaving_atom": 117}, {"atoms": "Si2–H8", "group": "H", "length_ang": 1.509, "bond_order": 0.88, "charge": -0.23, "angle_from_the_leaving_atom": 115}], "highest_filled_eV": -8.628, "lowest_empty_eV": 1.025}, "etchant_with_its_waters": {"molecules": "HF + 3 H₂O", "highest_filled_eV": -11.694}}, "mechanism": "direct: no adduct of the new group was found to lie on the path", "lowest_path_found": [{"point": "the reactants' complex", "molecules": "BSiH₆O⁻ + HF + 3 H₂O", "free_energy_at_25_C_kJ_per_mol": {"ωB97M-V": 19.6, "PBE0-D3(BJ)": 15.0, "r²SCAN-D4": 14.3, "LC-ωPBE-D3(BJ)": 20.1, "CCSD(T)": 21.4, "ωB97M-V in C-PCM": 13.5}, "energy_without_thermal_terms_by_ωB97M-V_kJ_per_mol": -33.0, "centre": "Si2", "centre's_charge": 0.94, "centre's_neighbours": [{"atoms": "Si2–B3", "group": "BH₃, which leaves", "length_ang": 1.991, "bond_order": 1.03, "charge": -0.77}, {"atoms": "Si2–O1", "group": "OH", "length_ang": 1.731, "bond_order": 0.65, "charge": -0.83, "hydrogen_bonds_accepted": 1, "angle_from_the_leaving_atom": 115}, {"atoms": "Si2–H9", "group": "H", "length_ang": 1.499, "bond_order": 0.92, "charge": -0.19, "angle_from_the_leaving_atom": 117}, {"atoms": "Si2–H10", "group": "H", "length_ang": 1.504, "bond_order": 0.9, "charge": -0.21, "angle_from_the_leaving_atom": 116}]}, {"point": "saddle 1", "what": "Between the two ends of its descents, H14 moves from F4 to B3.", "unstable_mode_per_cm": "543i", "that_mode_mostly_changes": ["F4–H14", "B3–H14"], "free_energy_at_25_C_kJ_per_mol": {"ωB97M-V": 79.5, "PBE0-D3(BJ)": 73.2, "r²SCAN-D4": 64.7, "LC-ωPBE-D3(BJ)": 75.5, "CCSD(T)": 81.5, "ωB97M-V in C-PCM": 77.2}, "energy_without_thermal_terms_by_ωB97M-V_kJ_per_mol": 31.7, "centre": "Si2", "centre's_charge": 0.99, "centre's_neighbours": [{"atoms": "Si2–B3", "group": "BH₃, which leaves", "length_ang": 2.002, "bond_order": 0.96, "charge": -0.59}, {"atoms": "Si2–O1", "group": "OH", "length_ang": 1.683, "bond_order": 0.73, "charge": -0.91, "hydrogen_bonds_accepted": 1, "angle_from_the_leaving_atom": 117}, {"atoms": "Si2–H9", "group": "H", "length_ang": 1.495, "bond_order": 0.89, "charge": -0.21, "angle_from_the_leaving_atom": 114}, {"atoms": "Si2–H10", "group": "H", "length_ang": 1.494, "bond_order": 0.9, "charge": -0.18, "angle_from_the_leaving_atom": 109}], "other_changing_bonds": [{"atoms": "B3–H14", "length_ang": 1.505, "bond_order": 0.34}, {"atoms": "F4–H14", "length_ang": 1.476, "bond_order": 0.16}]}, {"point": "intermediate 1", "what": "an intermediate with the bond whole", "molecules": "BSiH₇O + F⁻ + 3 H₂O", "free_energy_at_25_C_kJ_per_mol": {"ωB97M-V": 20.9, "PBE0-D3(BJ)": 23.6, "r²SCAN-D4": 14.1, "LC-ωPBE-D3(BJ)": 21.8, "CCSD(T)": 22.3, "ωB97M-V in C-PCM": 23.5}, "energy_without_thermal_terms_by_ωB97M-V_kJ_per_mol": -36.0, "centre": "Si2", "centre's_charge": 1.25, "centre's_neighbours": [{"atoms": "Si2–B3", "group": "BH₄, which leaves", "length_ang": 2.246, "bond_order": 0.35, "charge": -0.36}, {"atoms": "Si2–O1", "group": "OH", "length_ang": 1.632, "bond_order": 0.82, "charge": -0.95, "hydrogen_bonds_accepted": 0, "angle_from_the_leaving_atom": 126}, {"atoms": "Si2–H9", "group": "H", "length_ang": 1.473, "bond_order": 0.89, "charge": -0.18, "angle_from_the_leaving_atom": 99}, {"atoms": "Si2–H10", "group": "H", "length_ang": 1.47, "bond_order": 0.91, "charge": -0.15, "angle_from_the_leaving_atom": 98}]}, {"point": "held point 1", "what": "No lower saddle was found for this part, in which Si2–F4 forms and Si2–B3 breaks. In its place this is the structure relaxed with Si2–F4 held apart, from which DFT falls to the bonded side when it's let go.", "force_left_on_that_bond_eV_per_ang": 0.01, "free_energy_at_25_C_kJ_per_mol": {"ωB97M-V": 46.3, "PBE0-D3(BJ)": 49.9, "r²SCAN-D4": 40.2, "LC-ωPBE-D3(BJ)": 47.1, "CCSD(T)": 48.7, "ωB97M-V in C-PCM": 42.5}, "energy_without_thermal_terms_by_ωB97M-V_kJ_per_mol": -10.2, "centre": "Si2", "centre's_charge": 1.24, "centre's_neighbours": [{"atoms": "Si2–B3", "group": "BH₄, which leaves", "length_ang": 2.256, "bond_order": 0.34, "charge": -0.33}, {"atoms": "Si2–O1", "group": "OH", "length_ang": 1.645, "bond_order": 0.77, "charge": -0.92, "hydrogen_bonds_accepted": 1, "angle_from_the_leaving_atom": 125}, {"atoms": "Si2–F4", "group": "F", "length_ang": 3.28, "bond_order": 0.03, "charge": -0.75, "hydrogen_bonds_accepted": 2, "angle_from_the_leaving_atom": 153}, {"atoms": "Si2–H9", "group": "H", "length_ang": 1.468, "bond_order": 0.9, "charge": -0.17, "angle_from_the_leaving_atom": 98}, {"atoms": "Si2–H10", "group": "H", "length_ang": 1.467, "bond_order": 0.91, "charge": -0.16, "angle_from_the_leaving_atom": 98}]}, {"point": "the products' complex", "molecules": "SiH₃OF + BH₄⁻ + 3 H₂O", "free_energy_at_25_C_kJ_per_mol": {"ωB97M-V": -91.0, "PBE0-D3(BJ)": -76.4, "r²SCAN-D4": -90.0, "LC-ωPBE-D3(BJ)": -77.5, "CCSD(T)": -90.8, "ωB97M-V in C-PCM": -91.7}, "energy_without_thermal_terms_by_ωB97M-V_kJ_per_mol": -140.8, "centre": "Si2", "centre's_charge": 1.44, "centre's_neighbours": [{"atoms": "Si2–B3", "group": "BH₄, which leaves", "length_ang": 4.549, "bond_order": 0, "charge": -0.58}, {"atoms": "Si2–O1", "group": "OH", "length_ang": 1.617, "bond_order": 0.85, "charge": -0.94, "hydrogen_bonds_accepted": 0}, {"atoms": "Si2–F4", "group": "F", "length_ang": 1.639, "bond_order": 0.58, "charge": -0.59, "hydrogen_bonds_accepted": 1}, {"atoms": "Si2–H9", "group": "H", "length_ang": 1.475, "bond_order": 0.87, "charge": -0.21}, {"atoms": "Si2–H10", "group": "H", "length_ang": 1.473, "bond_order": 0.89, "charge": -0.19}]}], "barrier": {"at_25_C_kJ_per_mol": {"ωB97M-V": 79.5, "PBE0-D3(BJ)": 73.2, "r²SCAN-D4": 64.7, "LC-ωPBE-D3(BJ)": 75.5, "CCSD(T)": 81.5, "ωB97M-V in C-PCM": 77.2}, "range_over_the_methods_kJ_per_mol": 16.8, "that_range_as_percent_of_ωB97M-V's_barrier": 21, "by_ωB97M-V_it_runs": "from the separate reactants to saddle 1", "its_parts_by_ωB97M-V_kJ_per_mol": {"energy_in_a_vacuum": -36.2, "the_continuum": 67.9, "zero_point_energy": 1.3, "thermal_enthalpy": 0.0, "minus_T_times_entropy": 46.5}, "the_same_rise_by_the_structures'_B3LYP-D4_kJ_per_mol": 67.9}, "rates": [{"celsius": 25, "barrier_by_ωB97M-V_kJ_per_mol": 79.5, "log10_of_the_rate_per_second_with_1_mol_per_L_of_etchant": {"ωB97M-V": -1.1, "PBE0-D3(BJ)": 0.0, "r²SCAN-D4": 1.5, "LC-ωPBE-D3(BJ)": -0.4, "CCSD(T)": -1.5, "ωB97M-V in C-PCM": -0.7}, "log10_of_the_dilute_rate_constant_from_the_separate_reactants_by_ωB97M-V_L_per_mol_s": -1.1}, {"celsius": 80, "barrier_by_ωB97M-V_kJ_per_mol": 88.6, "log10_of_the_rate_per_second_with_1_mol_per_L_of_etchant": {"ωB97M-V": -0.2, "PBE0-D3(BJ)": 0.7, "r²SCAN-D4": 2.0, "LC-ωPBE-D3(BJ)": 0.4, "CCSD(T)": -0.5, "ωB97M-V in C-PCM": 0.1}}], "net_reaction": {"about": "That bond's reaction with the neutral reagent, between separate molecules in the continuum with no explicit water, each at 1 mol/L but for water, which is pure. Against eight measured equilibria, ωB97M-V's net reactions are 28 kJ/mol (109%) too favourable for the four in which HF replaces a borate's OH, and 6 (47%) off on average for the rest. Against the NBS tables (Wagman et al., J. Phys. Chem. Ref. Data 11, Suppl. 2, 1982), ωB97M-V in SMD hydrates a lone HF 14 kJ/mol (43%) too weakly, and a water 4 kJ/mol (16%) too strongly, which by itself makes the side with HF too high.", "smiles": "F + [BH3-][SiH2]O >> O[SiH2]F + [BH4-]", "free_energy_at_25_C_kJ_per_mol": {"ωB97M-V": -135.4, "PBE0-D3(BJ)": -119.8, "r²SCAN-D4": -135.1, "LC-ωPBE-D3(BJ)": -126.3, "CCSD(T)": -134.0, "ωB97M-V in C-PCM": -132.2}, "energy_without_thermal_terms_by_ωB97M-V_kJ_per_mol": -133.1}, "starts_in_the_search": 9059, "series": ["SiH₂(OH) bound to a dopant, in which what changes is the group that leaves", "SiH₂(OH)–BH₃⁻ with each etchant"], "structures_ang": {"the separate cluster": ["B 1.036 -0.661 -0.185", "Si -0.645 0.398 -0.329", "O -1.423 0.702 1.164", "H 1.518 -0.784 -1.320", "H 0.787 -1.776 0.290", "H 1.832 -0.053 0.545", "H -1.763 -0.203 -1.136", "H -0.500 1.759 -0.964", "H -0.841 0.617 1.934"], "the reactants' complex": ["O -1.662 0.173 -0.017", "Si -1.325 -0.782 -1.421", "B 0.445 -1.691 -1.418", "F -1.228 2.517 0.008", "O 1.845 -0.113 1.157", "O 1.404 2.591 0.768", "O -0.570 -0.676 2.267", "H -1.432 1.490 -0.010", "H -1.568 0.237 -2.494", "H -2.523 -1.685 -1.526", "H 0.525 -2.358 -2.456", "H 0.535 -2.427 -0.431", "H 1.348 -0.844 -1.412", "H 1.924 2.960 0.038", "H 1.671 -0.525 0.286", "H 1.738 0.856 0.995", "H -1.315 -0.192 0.847", "H 0.472 2.632 0.462", "H 0.363 -0.528 1.958", "H -0.647 -1.633 2.398"], "saddle 1": ["O 0.465 0.236 1.658", "Si 0.361 1.548 0.611", "B 1.620 1.567 -0.945", "F 0.054 -0.842 -1.511", "O -2.439 -1.122 -0.782", "O -2.078 -0.971 1.996", "O 1.310 -2.044 0.414", "H 0.835 -0.603 1.282", "H -1.076 1.702 0.230", "H 0.656 2.729 1.478", "H 1.479 2.653 -1.481", "H 1.465 0.874 -2.033", "H 2.762 1.287 -0.631", "H 0.878 0.383 -1.504", "H -1.503 -0.979 -1.090", "H -2.923 -0.340 -1.085", "H -2.274 -1.046 1.034", "H -1.203 -0.528 2.009", "H 0.790 -2.795 0.739", "H 0.821 -1.711 -0.386"], "intermediate 1": ["O 0.865 -0.885 1.900", "Si 1.695 -0.628 0.519", "B 1.144 -1.391 -1.520", "F -1.297 0.287 2.272", "O -1.124 1.679 -1.402", "O -0.659 2.665 1.239", "O -2.332 -0.367 -0.023", "H -0.021 -0.402 2.072", "H 1.795 0.810 0.215", "H 2.956 -1.368 0.671", "H 0.353 -0.804 -2.225", "H 2.205 -0.777 -1.445", "H 1.319 -2.578 -1.692", "H 0.530 -1.341 -0.387", "H -0.326 1.304 -1.804", "H -1.570 0.904 -0.977", "H -0.896 1.814 1.684", "H -0.747 2.449 0.288", "H -1.967 -0.159 0.883", "H -1.926 -1.212 -0.269"], "held point 1": ["O 1.177 -0.078 -0.599", "Si 0.183 1.141 -0.117", "B 0.866 3.033 0.903", "F -2.142 -0.887 -1.232", "O -0.201 -1.271 -2.878", "O -1.629 -2.451 0.666", "O 1.049 -2.290 0.834", "H 1.205 -0.905 -0.029", "H -0.725 0.664 0.933", "H -0.363 1.760 -1.330", "H -0.338 2.953 0.682", "H 1.388 3.893 0.227", "H 1.105 2.992 2.091", "H 1.461 1.969 0.478", "H 0.522 -0.928 -2.324", "H -0.996 -1.140 -2.282", "H -2.063 -2.096 1.456", "H -1.860 -1.802 -0.085", "H 1.305 -2.170 1.761", "H 0.055 -2.387 0.845"], "the products' complex": ["O 2.473 -0.214 0.446", "Si 2.523 -0.323 -1.166", "B -1.526 1.699 -0.711", "F 1.441 -1.440 -1.682", "O -0.842 -1.628 2.107", "O 0.451 0.772 1.773", "O -1.271 -1.591 -0.605", "H -1.474 -0.632 -0.677", "H 2.147 0.923 -1.860", "H 3.845 -0.844 -1.557", "H -2.335 0.856 -0.294", "H -2.111 2.490 -1.462", "H -0.605 1.141 -1.318", "H -1.068 2.331 0.256", "H -0.062 -0.048 1.982", "H -0.396 -1.679 -1.020", "H 1.691 0.203 0.935", "H -0.129 1.280 1.166", "H -1.049 -1.704 1.141", "H -1.705 -1.593 2.547"]}, "run_times": ["search by a learned potential (OrbMol-v2) plus a model of solvation, 2 runs (11 to 20 atoms): 238 to 1,094 s each on 16 vCPUs (AMD EPYC, Intel Xeon).", "convergence of saddles, with the descents to their ends, by B3LYP-D4 in C-PCM water, in PySCF, 2 runs (20 atoms): 386 to 419 s each on 4 vCPUs (Intel Xeon).", "relaxation of the lowest candidates by B3LYP-D4 in C-PCM water, in PySCF, 8 runs (2 to 20 atoms): 12 to 364 s each on 4 vCPUs (AMD EPYC, Intel Xeon).", "vibrations by B3LYP-D4 in C-PCM water, in PySCF, 5 runs (20 atoms): 199 to 255 s each on 16 vCPUs (AMD EPYC, Intel Xeon).", "search by a learned potential (OrbMol-v2) plus a model of solvation, 4 runs (2 to 9 atoms): 11 to 99 s each on 4 vCPUs (AMD EPYC, Intel Xeon).", "vibrations by B3LYP-D4 in C-PCM water, in PySCF, 5 runs (2 to 11 atoms): 7 to 113 s each on 4 vCPUs (AMD EPYC).", "def2-TZVPD single points in PySCF, in four functionals in SMD water, and in ωB97M-V also in C-PCM and a vacuum, 10 runs (2 to 20 atoms): 11 to 376 s each on 4 vCPUs (AMD EPYC, Intel Xeon)."]}